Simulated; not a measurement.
{"formula": "C13H11N3O3", "space_group": "Pc", "property": "electric field gradients and quadrupole couplings", "method": {"name": "r²SCAN+rVV10", "program": "dft", "known_error": "In our tests on 74 crystals, 83 quadrupole couplings of various elements lay typically 10% from the measured ones, and within 25% four times in five, though small ones can be far off."}, "notes": ["The gradients are for atoms at rest. Vzz is the tensor's principal value of largest size. A coupling is the size of eQVzz/h, for the isotope's tabulated quadrupole moment Q (Stone, IAEA, INDC(NDS)-0833, 2021). A site's number counts its element's sites in the structure's order.", "Our tests had no ²H, and no ¹⁴N in a molecule. Where water or a CH₃, NH₃ or NH₄ group turns, a measured coupling is an average, and can be far smaller."], "caution": "Some of these results are doubtful; see the notes after them.", "values": {"sites": {"C1": {"Vzz_1e21_V_per_m2": 3.41, "asymmetry": 0.27}, "C2": {"Vzz_1e21_V_per_m2": -3.39, "asymmetry": 0.15}, "C3": {"Vzz_1e21_V_per_m2": 1.47, "asymmetry": 0.67}, "C4": {"Vzz_1e21_V_per_m2": 3.52, "asymmetry": 0.26}, "C5": {"Vzz_1e21_V_per_m2": 2.05, "asymmetry": 0.46}, "C6": {"Vzz_1e21_V_per_m2": 1.91, "asymmetry": 0.43}, "C7": {"Vzz_1e21_V_per_m2": 2.89, "asymmetry": 0.3}, "C8": {"Vzz_1e21_V_per_m2": 1.94, "asymmetry": 0.47}, "C9": {"Vzz_1e21_V_per_m2": -3.04, "asymmetry": 0.71}, "C10": {"Vzz_1e21_V_per_m2": 3.45, "asymmetry": 0.05}, "C11": {"Vzz_1e21_V_per_m2": 2.31, "asymmetry": 0.12}, "C12": {"Vzz_1e21_V_per_m2": 2.35, "asymmetry": 0.57}, "C13": {"Vzz_1e21_V_per_m2": 2.67, "asymmetry": 0.83}, "H1": {"Vzz_1e21_V_per_m2": 2.85, "asymmetry": 0.03, "isotope": "2H", "quadrupole_coupling_size_MHz": 0.197, "highest_NQR_line_MHz": 0.149}, "H2": {"Vzz_1e21_V_per_m2": 2.92, "asymmetry": 0.07, "isotope": "2H", "quadrupole_coupling_size_MHz": 0.202, "highest_NQR_line_MHz": 0.155}, "H3": {"Vzz_1e21_V_per_m2": 2.84, "asymmetry": 0.09, "isotope": "2H", "quadrupole_coupling_size_MHz": 0.196, "highest_NQR_line_MHz": 0.151}, "H4": {"Vzz_1e21_V_per_m2": 2.84, "asymmetry": 0.07, "isotope": "2H", "quadrupole_coupling_size_MHz": 0.196, "highest_NQR_line_MHz": 0.151}, "H5": {"Vzz_1e21_V_per_m2": 3.0, "asymmetry": 0.07, "isotope": "2H", "quadrupole_coupling_size_MHz": 0.207, "highest_NQR_line_MHz": 0.159}, "H6": {"Vzz_1e21_V_per_m2": 2.91, "asymmetry": 0.05, "isotope": "2H", "quadrupole_coupling_size_MHz": 0.201, "highest_NQR_line_MHz": 0.153}, "H7": {"Vzz_1e21_V_per_m2": 2.92, "asymmetry": 0.07, "isotope": "2H", "quadrupole_coupling_size_MHz": 0.202, "highest_NQR_line_MHz": 0.155}, "H8": {"Vzz_1e21_V_per_m2": 2.89, "asymmetry": 0.23, "isotope": "2H", "quadrupole_coupling_size_MHz": 0.2, "highest_NQR_line_MHz": 0.162}, "H9": {"Vzz_1e21_V_per_m2": 2.9, "asymmetry": 0.22, "isotope": "2H", "quadrupole_coupling_size_MHz": 0.2, "highest_NQR_line_MHz": 0.161}, "H10": {"Vzz_1e21_V_per_m2": 2.67, "asymmetry": 0.1, "isotope": "2H", "quadrupole_coupling_size_MHz": 0.185, "highest_NQR_line_MHz": 0.143}, "H11": {"Vzz_1e21_V_per_m2": 2.92, "asymmetry": 0.04, "isotope": "2H", "quadrupole_coupling_size_MHz": 0.202, "highest_NQR_line_MHz": 0.153}, "O1": {"Vzz_1e21_V_per_m2": -20.2, "asymmetry": 0.98, "isotope": "17O", "quadrupole_coupling_size_MHz": 12.5, "highest_NQR_line_MHz": 3.32}, "O2": {"Vzz_1e21_V_per_m2": -21.2, "asymmetry": 0.83, "isotope": "17O", "quadrupole_coupling_size_MHz": 13.1, "highest_NQR_line_MHz": 3.56}, "O3": {"Vzz_1e21_V_per_m2": 13.9, "asymmetry": 0.58, "isotope": "17O", "quadrupole_coupling_size_MHz": 8.61, "highest_NQR_line_MHz": 2.44}, "N1": {"Vzz_1e21_V_per_m2": -8.69, "asymmetry": 0.65, "Vzz_axis": "at 89° to the line to its nearest atom, an H", "isotope": "14N", "quadrupole_coupling_size_MHz": 4.3, "highest_NQR_line_MHz": 3.92}, "N2": {"Vzz_1e21_V_per_m2": -9.38, "asymmetry": 0.58, "Vzz_axis": "at 43° to its shortest bond (to C)", "isotope": "14N", "quadrupole_coupling_size_MHz": 4.63, "highest_NQR_line_MHz": 4.14}, "N3": {"Vzz_1e21_V_per_m2": -2.25, "asymmetry": 0.69, "Vzz_axis": "at 59° to its shortest bond (to O)", "isotope": "14N", "quadrupole_coupling_size_MHz": 1.11, "highest_NQR_line_MHz": 1.03}}}, "structure": {"cell": {"a": 5.001, "b": 9.683, "c": 11.512, "beta": 90.5}, "sites": [["C", "2a", 0, 0.0014, 0], ["C", "2a", 0.0267, 0.4489, 0.5053], ["C", "2a", 0.0557, 0.4796, 0.1125], ["C", "2a", 0.0919, 0.1801, 0.8569], ["C", "2a", 0.1941, 0.0553, 0.0718], ["C", "2a", 0.1956, 0.3385, 0.4805], ["C", "2a", 0.2613, 0.4797, 0.689], ["C", "2a", 0.2902, 0.2323, 0.9272], ["C", "2a", 0.3448, 0.1709, 0.0359], ["C", "2a", 0.3965, 0.3009, 0.558], ["C", "2a", 0.4322, 0.3723, 0.6621], ["C", "2a", 0.8817, 0.3678, 0.1443], ["C", "2a", 0.9483, 0.0637, 0.8924], ["H", "2a", 0.049, 0.2272, 0.7736], ["H", "2a", 0.1668, 0.282, 0.4001], ["H", "2a", 0.2391, 0.0073, 0.1547], ["H", "2a", 0.285, 0.4647, 0.2704], ["H", "2a", 0.4015, 0.3218, 0.8998], ["H", "2a", 0.5262, 0.2155, 0.5361], ["H", "2a", 0.5926, 0.3432, 0.7209], ["H", "2a", 0.569, 0.176, 0.1878], ["H", "2a", 0.7385, 0.4374, 0.9607], ["H", "2a", 0.9066, 0.3217, 0.2304], ["H", "2a", 0.8876, 0.0884, 0.5262], ["O", "2a", 0.645, 0.1051, 0.3416], ["O", "2a", 0.694, 0.0699, 0.7257], ["O", "2a", 0.8396, 0.4846, 0.4265], ["N", "2a", 0.538, 0.2209, 0.108], ["N", "2a", 0.6971, 0.325, 0.0735], ["N", "2a", 0.7521, -0.0077, 0.3163]], "relaxed_in": "r²SCAN+rVV10", "starting_structure": "a measured one from the Crystallography Open Database"}, "ground_state": {"method": "r²SCAN+rVV10", "program": "dft", "energy_above_hull_meV_per_atom": 341, "magnetic_order": "none"}, "notes_on_the_results": {"notes": ["By Löwdin's projections, N1's p orbital along the axis of Vzz holds 1.57 electrons, and the two across it 1.18 each on average; N2's p orbital along the axis of Vzz holds 1.53 electrons, and the two across it 1.13 each on average; N3's p orbital along the axis of Vzz holds 1.13 electrons, and the two across it 1.07 each on average. These counts move charge from anions to cations, so they compare only between sites with like neighbours, and to about 0.03 electron. In our tests such counts followed large changes of a gradient, but not always those of about 10%.", "Where the asymmetry is near 1, Vzz's sign and axis say little.", "The remaining notes are on the crystal's structure and ground state.", "Its volume ends 8% smaller than in the measured structure from which it began. The calculation leaves out thermal and zero-point expansion.", "In our tests on crystals of molecules, so narrow a gap in r²SCAN+rVV10 was typically 25 to 40% narrower than HSE06's, which may itself be too narrow."]}, "run_times": {"this_property": ["r²SCAN+rVV10 single point with electric field gradients (60 atoms, 72 k-points): 24 s on 16 vCPUs (AMD EPYC).", "r²SCAN+rVV10 single point (60 atoms, 72 k-points): 37 s on 16 vCPUs (AMD EPYC).", "Together these used 16 vCPU-minutes."]}}